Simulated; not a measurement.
{"material": "ScRu on 4H-SiC(000-1)", "family": "contacts to silicon carbide", "design": {"semiconductor": "4H-SiC", "face": "(000-1)", "contact": "ScRu"}, "name": "ScRu on 4H-SiC(000-1)", "semiconductor": "4H-SiC", "semiconductor_face": "(000-1)", "contact": "ScRu", "contact_structure": "relaxed from COD 1523180", "contact_space_group": "Pm-3m", "spin": "none, so any magnetic order is left out", "terminating_element": null, "segregated_element": null, "method": "Periodic cells of alternating semiconductor and contact, each with two interfaces and its own orientation of the contact, which takes the strain. The learned potential PET-MAD chose each cell's endings and arrangement. Our DFT code then relaxed all but the semiconductor's middle in r²SCAN (PAW, 480 eV). A barrier joins r²SCAN's Fermi level to the bulk's HSE06 band edges through the electrostatic potential in that middle, with spin–orbit coupling in the valence edge. It is the named face's, and the interface energy is the mean of that face's and the opposite one's. The interface energy is against the bulk semiconductor and the strained contact, whose strain energy is the learned potential's, at the chemical potentials given, which are in the middle of any range that is left free, and against the pure element for any added atoms. That with no reservoir has each cell at the potentials that favour it least, of those that the two crystals allow. A relaxation has settled once its forces are under 0.12 eV/Å and the next step promises under 0.03 eV, or once they are under 0.35 eV/Å and two steps have gained under 0.03 eV.", "check_against_measurements": {"summary": "This method failed its comparison with measurements on such contacts. Against 8 published barriers of cleanly laid or reacted contacts on bare 6H-SiC, it was 0.39 eV off (root mean square), and 0.18 eV too high on average. Seven more, on oxygen-covered 3C-SiC, were 0.71 eV too low. Over all 15, the difference between two contacts was 0.51 eV off, which is worse than the 0.41 eV of predicting none, and had the right sign in only 12 of 23 pairs that differ by 0.2 eV or more. Most compounds, and interface energies, are unchecked. The calculated gaps are 0.11 to 0.14 eV under the measured ones in Hara's thesis (Kyoto University). So these values are this method's, and aren't known to be a real contact's.", "properties": {}}, "notes": ["on this polar face the barrier is rough, as the potential's slope in the semiconductor's middle is followed in a straight line to the face", "every interface is clean and at 0 K; the search lets the outer 3 to 4 Å of each crystal mix, which for a reactive metal can take up most or all of the contact, as that may be only 11 Å thick", "the search is short and can miss the lowest arrangement, and the barriers have no image lowering or band bending", "the k-mesh is shifted to leave out the zone's centre, so states at a band's very edge aren't sampled; a negative barrier means that the Fermi level lies in the band, and its size is rough", "VASP supplied the band edges' small steps from the k-mesh to the true extrema, and the spin–orbit shift", "the search could add or remove outer atoms, so the element that meets the contact needn't be the one that usually ends this face"], "caution": "Some of these results are doubtful; see the notes after them.", "electron_barrier_eV": 1.95, "hole_barrier_eV": 1.18, "hse06_band_gap_eV": 3.14, "interface_energy_J_per_m2": 1.12, "interface_energy_with_no_reservoir_J_per_m2": 1.55, "values_are": "means over the cells", "cells_without_a_result": 0, "barrier_standard_error_eV": 0.16, "barrier_standard_error_is": "from the 0.27 eV by which such a contact's cells usually scatter", "chemical_potentials_against_the_elements_eV": {"Si": -0.36, "C": -0.36, "Sc": -0.58, "Ru": -0.58}, "cells": [{"contact_face": "(110)", "contact_strains_percent": [5.3, -5.6], "area_angstrom2": 57.4, "formula": "C63Ru24Sc24Si70", "electron_barrier_eV": 2.0, "hole_barrier_eV": 1.13, "interface_energy_J_per_m2": 0.85, "rough_electron_barrier_at_the_opposite_face_eV": 1.47, "k_mesh": [6, 4, 1], "largest_force_eV_per_angstrom": 0.094, "relaxation_settled": true, "thickest_mixed_layer_angstrom": 2.6, "contact_atoms": 48, "contact_atoms_over_3.6_angstrom_from_the_semiconductors": 24, "structure_from_the_learned_potential": {"lattice_angstrom": [[4.614, 2.664, 0.0], [-7.689, 7.991, 0.0], [-4.61, 2.808, 38.722]], "species": ["Sc", "Sc", "Ru", "Sc", "Sc", "Ru", "Ru", "Ru", "Ru", "Sc", "Sc", "Sc", "Sc", "Ru", "Ru", "Ru", "Si", "Si", "Si", "Si", "Si", "Si", "Si", "C", "C", "C", "C", "C", "C", "C", "Si", "Si", "Si", "Si", "Si", "Si", "Si", "C", "C", "C", "C", "C", "C", "C", "Si", "Si", "Si", "Si", "Si", "Si", "Si", "C", "C", "C", "C", "C", "C", "C", "Si", "Si", "Si", "Si", "Si", "Si", "Si", "C", "C", "C", "C", "C", "C", "C", "Si", "Si", "Si", "Si", "Si", "Si", "Si", "C", "C", "C", "C", "C", "C", "C", "Si", "Si", "Si", "Si", "Si", "Si", "Si", "C", "C", "C", "C", "C", "C", "C", "Si", "Si", "Si", "Si", "Si", "Si", "Si", "C", "C", "C", "C", "C", "C", "C", "Si", "Si", "Si", "Si", "Si", "Si", "Si", "C", "C", "C", "C", "C", "C", "C", "Si", "Si", "Si", "Si", "Si", "Si", "Si", "C", "C", "C", "C", "C", "C", "C", "Si", "Si", "Si", "Si", "Si", "Sc", "Ru", "Ru", "Ru", "Ru", "Sc", "Sc", "Sc", "Si", "Si", "Ru", "Ru", "Sc", "Ru", "Ru", "Sc", "Sc", "Sc", "Ru", "Ru", "Ru", "Ru", "Sc", "Sc", "Sc", "Sc", "Ru", "Ru", "Ru", "Ru", "Sc", "Sc", "Sc", "Sc"], "cartesian_positions_angstrom": [[-1.471, 5.127, -15.11], [-2.977, 10.498, -15.09], [0.818, 6.482, -15.048], [-4.542, 6.542, -15.073], [1.603, 3.808, -15.0], [-2.222, 7.86, -15.006], [-0.711, 2.436, -14.904], [-5.267, 9.181, -14.9], [-3.062, 5.867, -12.851], [-0.721, 7.065, -12.866], [0.89, 1.688, -12.788], [-2.471, 3.302, -12.775], [-3.558, 8.607, -12.729], [-0.042, 4.452, -12.712], [-5.778, 7.098, -12.547], [2.981, 3.448, -12.084], [-3.071, 5.393, -10.5], [0.03, 5.323, -10.484], [-3.038, 10.606, -10.472], [-4.756, 7.887, -10.389], [-1.535, 8.091, -10.398], [-1.452, 2.651, -10.334], [1.559, 2.696, -10.273], [-3.024, 3.57, -9.846], [-1.504, 6.256, -9.832], [-3.157, 8.845, -9.825], [3.121, 3.541, -9.762], [1.491, 0.901, -9.731], [0.03, 3.576, -9.71], [-4.6, 6.19, -9.666], [-1.526, 6.234, -7.92], [-3.062, 3.566, -7.92], [-3.101, 8.866, -7.903], [1.518, 0.887, -7.849], [3.089, 3.546, -7.858], [0.006, 3.572, -7.835], [-4.607, 6.203, -7.832], [-1.54, 4.46, -7.267], [1.556, 4.452, -7.261], [-4.622, 9.764, -7.252], [-6.172, 7.095, -7.256], [-3.066, 7.107, -7.252], [0.012, 7.087, -7.251], [-0.008, 1.786, -7.234], [-0.002, 1.78, -5.342], [-6.159, 7.099, -5.356], [-4.614, 9.766, -5.351], [0.004, 7.096, -5.359], [-3.069, 7.107, -5.358], [1.545, 4.449, -5.356], [-1.542, 4.451, -5.363], [1.536, 0.886, -4.722], [-4.612, 6.214, -4.729], [-3.079, 8.879, -4.719], [-3.07, 3.554, -4.721], [-1.536, 6.219, -4.72], [3.075, 3.552, -4.72], [0.0, 3.56, -4.728], [1.538, 0.888, -2.832], [-4.614, 6.215, -2.832], [-3.076, 8.879, -2.832], [-3.076, 3.552, -2.832], [-1.538, 6.215, -2.832], [3.076, 3.552, -2.832], [0.0, 3.552, -2.832], [-4.614, 7.991, -2.209], [-3.076, 5.327, -2.209], [-1.538, 7.991, -2.209], [-1.538, 2.664, -2.209], [0.0, 5.327, -2.209], [0.0, 0.0, -2.209], [1.538, 2.664, -2.209], [-4.614, 7.991, -0.315], [-3.076, 5.327, -0.315], [-1.538, 7.991, -0.315], [-1.538, 2.664, -0.315], [0.0, 5.327, -0.315], [0.0, 0.0, -0.315], [1.538, 2.664, -0.315], [1.538, 0.888, 0.315], [-4.614, 6.215, 0.315], [-3.076, 8.879, 0.315], [-3.076, 3.552, 0.315], [-1.538, 6.215, 0.315], [3.076, 3.552, 0.315], [0.0, 3.552, 0.315], [1.538, 0.888, 2.203], [-4.614, 6.215, 2.203], [-3.076, 8.879, 2.203], [-3.076, 3.552, 2.203], [-1.538, 6.215, 2.203], [3.076, 3.552, 2.203], [0.0, 3.552, 2.203], [0.0, 1.776, 2.826], [-6.152, 7.103, 2.826], [-4.614, 9.767, 2.826], [0.0, 7.103, 2.826], [-3.076, 7.103, 2.826], [1.538, 4.44, 2.826], [-1.538, 4.44, 2.826], [0.005, 1.769, 4.724], [-6.157, 7.101, 4.732], [-4.615, 9.762, 4.731], [-0.001, 7.11, 4.721], [-3.082, 7.107, 4.726], [1.545, 4.438, 4.719], [-1.535, 4.442, 4.715], [1.54, 0.882, 5.372], [-4.619, 6.221, 5.361], [-3.082, 8.877, 5.375], [-3.074, 3.554, 5.339], [-1.541, 6.219, 5.34], [3.08, 3.546, 5.36], [0.005, 3.548, 5.335], [0.004, 3.544, 7.212], [-3.078, 3.559, 7.221], [-1.55, 6.22, 7.224], [3.086, 3.542, 7.257], [-4.626, 6.223, 7.26], [-6.141, 8.868, 7.274], [-3.079, 8.872, 7.283], [-0.009, 5.319, 7.81], [-1.533, 2.668, 7.829], [-3.085, 5.333, 7.839], [1.532, 2.662, 7.869], [-1.54, 7.98, 7.877], [-7.674, 7.987, 7.906], [-4.612, 7.987, 7.943], [-0.028, 5.316, 9.678], [-1.539, 2.656, 9.712], [-3.123, 5.344, 9.736], [1.562, 2.692, 9.77], [-1.511, 7.984, 9.789], [0.006, 0.015, 9.823], [-4.594, 7.952, 9.9], [-3.096, 3.543, 10.251], [3.082, 3.574, 10.341], [-1.562, 6.169, 10.343], [-0.012, 3.562, 10.377], [-3.036, 8.882, 10.448], [-4.622, 6.167, 10.467], [1.561, 0.933, 10.472], [-3.377, 3.694, 12.062], [-1.382, 6.11, 12.228], [0.015, 3.866, 12.263], [-2.651, 8.953, 12.314], [1.726, 1.242, 12.348], [3.11, 3.948, 12.479], [-4.919, 5.496, 12.654], [-1.879, 4.261, 13.732], [-4.294, 9.492, 13.982], [0.669, 2.564, 14.132], [-3.026, 6.878, 14.376], [0.469, 5.452, 14.454], [-6.414, 7.766, 14.525], [3.2, 3.881, 15.015], [-0.598, 7.998, 15.019], [-1.304, 6.104, 16.552], [-4.625, 7.197, 16.628], [-0.648, 3.377, 16.669], [1.68, 4.622, 16.665], [0.013, 0.608, 16.733], [2.304, 1.882, 16.757], [-3.526, 4.667, 16.936], [-2.38, 8.608, 16.978], [-0.669, 7.956, 19.077], [-2.169, 3.971, 19.044], [-3.798, 9.283, 19.084], [0.848, 2.647, 19.009], [-2.987, 6.628, 19.174], [0.088, 5.32, 19.088], [-6.071, 7.952, 19.152], [3.163, 3.977, 19.051], [-1.453, 5.955, 21.401], [1.629, 4.669, 21.37], [-4.529, 7.278, 21.414], [0.077, 0.641, 21.379], [-3.77, 4.642, 21.41], [-0.671, 3.315, 21.359], [-2.219, 8.599, 21.414], [2.381, 1.998, 21.369]]}, "structure_relaxed_in_r2scan": {"lattice_angstrom": [[4.614, 2.664, 0.0], [-7.689, 7.991, 0.0], [-4.626, 2.803, 38.693]], "species": ["Sc", "Sc", "Ru", "Sc", "Sc", "Ru", "Ru", "Ru", "Ru", "Sc", "Sc", "Sc", "Sc", "Ru", "Ru", "Ru", "Si", "Si", "Si", "Si", "Si", "Si", "Si", "C", "C", "C", "C", "C", "C", "C", "Si", "Si", "Si", "Si", "Si", "Si", "Si", "C", "C", "C", "C", "C", "C", "C", "Si", "Si", "Si", "Si", "Si", "Si", "Si", "C", "C", "C", "C", "C", "C", "C", "Si", "Si", "Si", "Si", "Si", "Si", "Si", "C", "C", "C", "C", "C", "C", "C", "Si", "Si", "Si", "Si", "Si", "Si", "Si", "C", "C", "C", "C", "C", "C", "C", "Si", "Si", "Si", "Si", "Si", "Si", "Si", "C", "C", "C", "C", "C", "C", "C", "Si", "Si", "Si", "Si", "Si", "Si", "Si", "C", "C", "C", "C", "C", "C", "C", "Si", "Si", "Si", "Si", "Si", "Si", "Si", "C", "C", "C", "C", "C", "C", "C", "Si", "Si", "Si", "Si", "Si", "Si", "Si", "C", "C", "C", "C", "C", "C", "C", "Si", "Si", "Si", "Si", "Si", "Sc", "Ru", "Ru", "Ru", "Ru", "Sc", "Sc", "Sc", "Si", "Si", "Ru", "Ru", "Sc", "Ru", "Ru", "Sc", "Sc", "Sc", "Ru", "Ru", "Ru", "Ru", "Sc", "Sc", "Sc", "Sc", "Ru", "Ru", "Ru", "Ru", "Sc", "Sc", "Sc", "Sc"], "cartesian_positions_angstrom": [[-1.439, 5.112, -15.069], [-2.95, 10.497, -15.074], [0.842, 6.478, -15.052], [-4.498, 6.547, -15.065], [1.616, 3.802, -14.947], [-2.191, 7.869, -15.037], [-0.685, 2.426, -14.905], [-5.247, 9.172, -14.938], [-3.022, 5.883, -12.846], [-0.682, 7.087, -12.889], [0.974, 1.633, -12.777], [-2.482, 3.313, -12.748], [-3.523, 8.638, -12.731], [-0.023, 4.432, -12.727], [-5.704, 7.101, -12.628], [3.019, 3.481, -12.06], [-3.087, 5.375, -10.489], [0.014, 5.31, -10.486], [-3.062, 10.624, -10.447], [-4.755, 7.89, -10.421], [-1.544, 8.068, -10.418], [-1.472, 2.652, -10.317], [1.544, 2.694, -10.28], [-3.05, 3.562, -9.824], [-1.518, 6.242, -9.818], [-3.153, 8.852, -9.829], [3.104, 3.54, -9.747], [1.492, 0.897, -9.736], [0.02, 3.567, -9.702], [-4.616, 6.19, -9.677], [-1.532, 6.232, -7.911], [-3.07, 3.565, -7.906], [-3.107, 8.865, -7.905], [1.51, 0.888, -7.851], [3.078, 3.548, -7.845], [-0.004, 3.567, -7.83], [-4.613, 6.205, -7.842], [-1.544, 4.456, -7.258], [1.546, 4.451, -7.253], [-4.628, 9.763, -7.253], [-6.177, 7.096, -7.259], [-3.073, 7.106, -7.252], [0.005, 7.092, -7.246], [-0.014, 1.783, -7.229], [-0.005, 1.777, -5.339], [-6.164, 7.099, -5.357], [-4.617, 9.763, -5.35], [-0.0, 7.097, -5.354], [-3.073, 7.106, -5.357], [1.541, 4.447, -5.35], [-1.545, 4.448, -5.356], [1.534, 0.886, -4.724], [-4.617, 6.216, -4.731], [-3.082, 8.879, -4.721], [-3.075, 3.554, -4.721], [-1.54, 6.217, -4.721], [3.073, 3.549, -4.721], [-0.001, 3.557, -4.728], [1.538, 0.888, -2.832], [-4.614, 6.215, -2.832], [-3.076, 8.879, -2.832], [-3.076, 3.552, -2.832], [-1.538, 6.215, -2.832], [3.076, 3.552, -2.832], [0.0, 3.552, -2.832], [-4.614, 7.991, -2.209], [-3.076, 5.327, -2.209], [-1.538, 7.991, -2.209], [-1.538, 2.664, -2.209], [0.0, 5.327, -2.209], [0.0, 0.0, -2.209], [1.538, 2.664, -2.209], [-4.614, 7.991, -0.315], [-3.076, 5.327, -0.315], [-1.538, 7.991, -0.315], [-1.538, 2.664, -0.315], [0.0, 5.327, -0.315], [0.0, 0.0, -0.315], [1.538, 2.664, -0.315], [1.538, 0.888, 0.315], [-4.614, 6.215, 0.315], [-3.076, 8.879, 0.315], [-3.076, 3.552, 0.315], [-1.538, 6.215, 0.315], [3.076, 3.552, 0.315], [0.0, 3.552, 0.315], [1.538, 0.888, 2.203], [-4.614, 6.215, 2.203], [-3.076, 8.879, 2.203], [-3.076, 3.552, 2.203], [-1.538, 6.215, 2.203], [3.076, 3.552, 2.203], [0.0, 3.552, 2.203], [0.0, 1.776, 2.826], [-6.152, 7.103, 2.826], [-4.614, 9.767, 2.826], [0.0, 7.103, 2.826], [-3.076, 7.103, 2.826], [1.538, 4.44, 2.826], [-1.538, 4.44, 2.826], [0.004, 1.771, 4.725], [-6.155, 7.104, 4.73], [-4.612, 9.764, 4.73], [-0.002, 7.11, 4.721], [-3.08, 7.108, 4.725], [1.544, 4.438, 4.719], [-1.536, 4.441, 4.715], [1.541, 0.887, 5.368], [-4.618, 6.222, 5.358], [-3.079, 8.88, 5.37], [-3.075, 3.554, 5.338], [-1.539, 6.218, 5.338], [3.08, 3.548, 5.359], [0.004, 3.55, 5.336], [0.002, 3.548, 7.214], [-3.075, 3.563, 7.219], [-1.547, 6.224, 7.22], [3.083, 3.548, 7.254], [-4.62, 6.226, 7.257], [-6.142, 8.874, 7.27], [-3.074, 8.875, 7.276], [-0.006, 5.326, 7.813], [-1.534, 2.674, 7.834], [-3.077, 5.337, 7.839], [1.53, 2.667, 7.869], [-1.536, 7.983, 7.875], [-7.676, 7.991, 7.895], [-4.61, 7.993, 7.93], [-0.023, 5.324, 9.677], [-1.537, 2.662, 9.719], [-3.109, 5.349, 9.732], [1.556, 2.697, 9.77], [-1.508, 7.994, 9.788], [0.002, 0.019, 9.808], [-4.592, 7.964, 9.877], [-3.098, 3.549, 10.264], [3.08, 3.58, 10.337], [-1.549, 6.18, 10.361], [-0.014, 3.576, 10.382], [-3.036, 8.89, 10.441], [-4.611, 6.176, 10.446], [1.556, 0.937, 10.46], [-3.359, 3.72, 12.068], [-1.34, 6.106, 12.238], [-0.032, 3.841, 12.265], [-2.671, 8.992, 12.295], [1.675, 1.13, 12.329], [3.071, 3.891, 12.479], [-4.932, 5.556, 12.646], [-1.899, 4.305, 13.749], [-4.35, 9.472, 13.944], [0.611, 2.51, 14.1], [-3.02, 6.939, 14.351], [0.507, 5.41, 14.455], [-6.468, 7.753, 14.551], [3.203, 3.861, 15.034], [-0.565, 7.996, 15.008], [-1.241, 6.103, 16.554], [-4.644, 7.193, 16.647], [-0.644, 3.366, 16.659], [1.69, 4.612, 16.698], [0.009, 0.604, 16.778], [2.305, 1.876, 16.751], [-3.491, 4.671, 16.925], [-2.371, 8.584, 16.99], [-0.662, 7.946, 19.07], [-2.156, 3.968, 19.032], [-3.811, 9.272, 19.074], [0.84, 2.641, 19.007], [-2.985, 6.624, 19.174], [0.104, 5.322, 19.071], [-6.078, 7.939, 19.144], [3.163, 3.963, 19.061], [-1.448, 5.965, 21.393], [1.628, 4.661, 21.351], [-4.526, 7.263, 21.407], [0.079, 0.636, 21.365], [-3.75, 4.636, 21.398], [-0.675, 3.319, 21.337], [-2.224, 8.597, 21.416], [2.382, 1.983, 21.356]]}}, {"contact_face": "(111)", "contact_strains_percent": [4.0, 4.0], "area_angstrom2": 57.4, "formula": "C56Ru21Sc23Si64", "electron_barrier_eV": 2.07, "hole_barrier_eV": 1.06, "interface_energy_J_per_m2": 1.18, "rough_electron_barrier_at_the_opposite_face_eV": 1.37, "k_mesh": [4, 4, 1], "largest_force_eV_per_angstrom": 0.137, "relaxation_settled": true, "thickest_mixed_layer_angstrom": 1.1, "contact_atoms": 44, "contact_atoms_over_3.6_angstrom_from_the_semiconductors": 27, "structure_from_the_learned_potential": {"lattice_angstrom": [[6.152, 5.327, 0.0], [-7.689, 2.664, 0.0], [-1.677, 0.297, 35.964]], "species": ["Ru", "Ru", "Ru", "Sc", "Sc", "Sc", "Ru", "Ru", "Sc", "Sc", "Sc", "Ru", "Si", "Si", "Si", "Si", "Si", "Si", "Si", "Si", "Si", "C", "C", "C", "C", "C", "C", "C", "Si", "Si", "Si", "Si", "Si", "Si", "Si", "C", "C", "C", "C", "C", "C", "C", "Si", "Si", "Si", "Si", "Si", "Si", "Si", "C", "C", "C", "C", "C", "C", "C", "Si", "Si", "Si", "Si", "Si", "Si", "Si", "C", "C", "C", "C", "C", "C", "C", "Si", "Si", "Si", "Si", "Si", "Si", "Si", "C", "C", "C", "C", "C", "C", "C", "Si", "Si", "Si", "Si", "Si", "Si", "Si", "C", "C", "C", "C", "C", "C", "C", "Si", "Si", "Si", "Si", "Si", "Si", "Si", "C", "C", "C", "C", "C", "C", "C", "Si", "Si", "Si", "Si", "Si", "Si", "Si", "C", "C", "C", "C", "C", "C", "C", "Si", "Si", "Si", "Si", "Si", "Sc", "Sc", "Si", "Ru", "Ru", "Ru", "Sc", "Sc", "Sc", "Ru", "Ru", "Ru", "Sc", "Sc", "Sc", "Ru", "Ru", "Ru", "Sc", "Sc", "Sc", "Ru", "Ru", "Ru", "Sc", "Sc", "Sc", "Ru", "Ru", "Ru", "Sc", "Sc", "Sc"], "cartesian_positions_angstrom": [[-4.746, 3.604, -15.506], [4.459, 5.438, -15.486], [-0.131, 4.42, -15.399], [-2.722, 5.404, -14.9], [0.351, 1.832, -14.814], [1.881, 6.187, -14.807], [2.627, 3.594, -13.592], [-2.273, 2.769, -13.395], [-4.921, 3.723, -12.92], [4.568, 5.394, -12.896], [0.07, 4.02, -12.734], [-0.473, 6.578, -12.641], [-2.54, 5.198, -12.412], [2.126, 6.649, -12.26], [-1.625, 2.669, -10.682], [1.595, 2.688, -10.544], [-1.426, 7.862, -10.514], [-0.069, 5.52, -10.412], [3.002, 5.349, -10.343], [-4.556, 2.603, -10.254], [-3.065, 5.317, -10.221], [-0.02, 3.6, -10.023], [-1.506, 0.873, -9.948], [-6.122, 3.562, -9.844], [3.054, 3.564, -9.751], [-3.037, 3.516, -9.702], [1.498, 6.198, -9.603], [-1.566, 6.235, -9.595], [-0.014, 3.566, -7.988], [-1.529, 0.884, -7.961], [-6.142, 3.564, -7.91], [3.06, 3.557, -7.858], [-3.052, 3.531, -7.839], [-1.54, 6.234, -7.78], [1.524, 6.208, -7.774], [-0.003, 1.792, -7.336], [-4.606, 4.438, -7.259], [1.509, 4.414, -7.25], [-1.52, 4.432, -7.245], [-3.052, 1.755, -7.243], [4.594, 4.462, -7.244], [-0.002, 7.137, -7.208], [-0.002, 1.783, -5.389], [1.524, 4.426, -5.351], [-4.612, 4.44, -5.357], [4.604, 4.453, -5.35], [-3.062, 1.769, -5.348], [-1.528, 4.433, -5.351], [0.0, 7.121, -5.331], [-6.156, 3.567, -4.725], [3.072, 3.553, -4.724], [-3.074, 3.55, -4.726], [-1.542, 6.217, -4.725], [-1.527, 0.894, -4.722], [-0.004, 3.543, -4.72], [1.539, 6.212, -4.724], [-6.152, 3.552, -2.832], [3.076, 3.552, -2.832], [-3.076, 3.552, -2.832], [-1.538, 6.215, -2.832], [-1.538, 0.888, -2.832], [0.0, 3.552, -2.832], [1.538, 6.215, -2.832], [-4.614, 2.664, -2.209], [-3.076, 5.327, -2.209], [-1.538, 2.664, -2.209], [0.0, 5.327, -2.209], [0.0, 0.0, -2.209], [1.538, 2.664, -2.209], [3.076, 5.327, -2.209], [-4.614, 2.664, -0.315], [-3.076, 5.327, -0.315], [-1.538, 2.664, -0.315], [0.0, 5.327, -0.315], [0.0, 0.0, -0.315], [1.538, 2.664, -0.315], [3.076, 5.327, -0.315], [-6.152, 3.552, 0.315], [3.076, 3.552, 0.315], [-3.076, 3.552, 0.315], [-1.538, 6.215, 0.315], [-1.538, 0.888, 0.315], [0.0, 3.552, 0.315], [1.538, 6.215, 0.315], [-6.152, 3.552, 2.203], [3.076, 3.552, 2.203], [-3.076, 3.552, 2.203], [-1.538, 6.215, 2.203], [-1.538, 0.888, 2.203], [0.0, 3.552, 2.203], [1.538, 6.215, 2.203], [0.0, 1.776, 2.826], [1.538, 4.44, 2.826], [-4.614, 4.44, 2.826], [4.614, 4.44, 2.826], [-3.076, 1.776, 2.826], [-1.538, 4.44, 2.826], [0.0, 7.103, 2.826], [-0.018, 1.786, 4.718], [1.537, 4.433, 4.742], [-4.599, 4.443, 4.716], [4.617, 4.442, 4.732], [-3.08, 1.777, 4.731], [-1.537, 4.438, 4.725], [0.002, 7.088, 4.715], [-6.152, 3.554, 5.277], [3.089, 3.549, 5.383], [-3.071, 3.552, 5.365], [-1.539, 6.21, 5.352], [-1.554, 0.887, 5.367], [-0.009, 3.554, 5.364], [1.543, 6.209, 5.373], [-6.16, 3.565, 7.116], [-1.502, 6.195, 7.254], [-3.03, 3.526, 7.279], [-1.551, 0.917, 7.28], [3.099, 3.532, 7.29], [1.509, 6.194, 7.286], [-0.052, 3.587, 7.294], [0.011, 0.011, 7.752], [1.525, 2.661, 7.78], [-4.633, 2.697, 7.789], [-0.002, 5.346, 7.912], [-1.535, 2.645, 7.933], [-3.044, 5.301, 7.921], [3.068, 5.302, 7.953], [1.235, 2.416, 9.585], [-7.441, 2.851, 9.581], [-5.008, 2.947, 9.591], [-2.681, 5.133, 9.806], [3.047, 5.145, 9.875], [0.086, 5.8, 10.216], [-1.501, 2.416, 10.331], [3.203, 2.953, 11.227], [5.048, 4.616, 11.207], [0.994, 3.8, 11.389], [-3.778, 3.279, 11.422], [1.191, 1.116, 12.307], [2.751, 5.81, 12.48], [-1.787, 4.796, 12.5], [-1.282, 2.137, 13.128], [0.201, 6.543, 13.141], [3.319, 3.042, 13.434], [5.349, 4.814, 14.171], [0.756, 3.876, 14.206], [-3.901, 3.039, 14.252], [-1.822, 4.795, 15.09], [1.248, 1.229, 15.003], [2.795, 5.691, 15.072], [-1.302, 2.128, 15.916], [0.208, 6.567, 15.911], [3.318, 3.033, 16.033], [5.36, 4.8, 16.862], [0.738, 3.904, 16.86], [-3.873, 3.014, 16.874], [-1.801, 4.777, 17.755], [1.242, 1.234, 17.706], [2.783, 5.71, 17.727], [-1.31, 2.111, 18.637], [0.207, 6.573, 18.621], [3.322, 3.031, 18.61], [5.376, 4.806, 19.492], [0.724, 3.889, 19.519], [-3.884, 3.009, 19.532]]}, "structure_relaxed_in_r2scan": {"lattice_angstrom": [[6.152, 5.327, 0.0], [-7.689, 2.664, 0.0], [-1.714, 0.522, 35.89]], "species": ["Ru", "Ru", "Ru", "Sc", "Sc", "Sc", "Ru", "Ru", "Sc", "Sc", "Sc", "Ru", "Si", "Si", "Si", "Si", "Si", "Si", "Si", "Si", "Si", "C", "C", "C", "C", "C", "C", "C", "Si", "Si", "Si", "Si", "Si", "Si", "Si", "C", "C", "C", "C", "C", "C", "C", "Si", "Si", "Si", "Si", "Si", "Si", "Si", "C", "C", "C", "C", "C", "C", "C", "Si", "Si", "Si", "Si", "Si", "Si", "Si", "C", "C", "C", "C", "C", "C", "C", "Si", "Si", "Si", "Si", "Si", "Si", "Si", "C", "C", "C", "C", "C", "C", "C", "Si", "Si", "Si", "Si", "Si", "Si", "Si", "C", "C", "C", "C", "C", "C", "C", "Si", "Si", "Si", "Si", "Si", "Si", "Si", "C", "C", "C", "C", "C", "C", "C", "Si", "Si", "Si", "Si", "Si", "Si", "Si", "C", "C", "C", "C", "C", "C", "C", "Si", "Si", "Si", "Si", "Si", "Sc", "Sc", "Si", "Ru", "Ru", "Ru", "Sc", "Sc", "Sc", "Ru", "Ru", "Ru", "Sc", "Sc", "Sc", "Ru", "Ru", "Ru", "Sc", "Sc", "Sc", "Ru", "Ru", "Ru", "Sc", "Sc", "Sc", "Ru", "Ru", "Ru", "Sc", "Sc", "Sc"], "cartesian_positions_angstrom": [[-4.847, 3.542, -15.468], [4.362, 5.322, -15.44], [-0.196, 4.362, -15.34], [-2.765, 5.332, -14.867], [0.237, 1.763, -14.742], [1.796, 6.147, -14.761], [2.542, 3.48, -13.481], [-2.367, 2.706, -13.393], [-5.022, 3.634, -12.886], [4.5, 5.346, -12.837], [-0.054, 3.968, -12.676], [-0.55, 6.533, -12.766], [-2.692, 5.17, -12.415], [2.041, 6.629, -12.22], [-1.616, 2.65, -10.635], [1.606, 2.693, -10.574], [-1.426, 7.876, -10.54], [-0.076, 5.516, -10.427], [3.006, 5.335, -10.321], [-4.554, 2.629, -10.269], [-3.058, 5.318, -10.211], [-0.01, 3.601, -10.028], [-1.507, 0.868, -9.933], [-6.128, 3.571, -9.852], [3.059, 3.558, -9.742], [-3.034, 3.519, -9.693], [1.492, 6.2, -9.62], [-1.56, 6.244, -9.606], [-0.008, 3.565, -7.981], [-1.526, 0.876, -7.952], [-6.138, 3.566, -7.917], [3.063, 3.554, -7.852], [-3.048, 3.528, -7.839], [-1.535, 6.233, -7.789], [1.522, 6.208, -7.785], [0.001, 1.789, -7.331], [-4.601, 4.436, -7.255], [1.515, 4.419, -7.246], [-1.515, 4.434, -7.245], [-3.054, 1.752, -7.243], [4.601, 4.456, -7.239], [0.001, 7.138, -7.212], [-0.001, 1.784, -5.384], [1.524, 4.425, -5.35], [-4.613, 4.438, -5.356], [4.604, 4.45, -5.348], [-3.063, 1.766, -5.349], [-1.527, 4.433, -5.351], [0.001, 7.121, -5.334], [-6.155, 3.565, -4.725], [3.073, 3.551, -4.724], [-3.073, 3.55, -4.728], [-1.539, 6.217, -4.726], [-1.526, 0.892, -4.724], [-0.002, 3.545, -4.72], [1.54, 6.211, -4.725], [-6.152, 3.552, -2.832], [3.076, 3.552, -2.832], [-3.076, 3.552, -2.832], [-1.538, 6.215, -2.832], [-1.538, 0.888, -2.832], [0.0, 3.552, -2.832], [1.538, 6.215, -2.832], [-4.614, 2.664, -2.209], [-3.076, 5.327, -2.209], [-1.538, 2.664, -2.209], [0.0, 5.327, -2.209], [0.0, 0.0, -2.209], [1.538, 2.664, -2.209], [3.076, 5.327, -2.209], [-4.614, 2.664, -0.315], [-3.076, 5.327, -0.315], [-1.538, 2.664, -0.315], [0.0, 5.327, -0.315], [0.0, 0.0, -0.315], [1.538, 2.664, -0.315], [3.076, 5.327, -0.315], [-6.152, 3.552, 0.315], [3.076, 3.552, 0.315], [-3.076, 3.552, 0.315], [-1.538, 6.215, 0.315], [-1.538, 0.888, 0.315], [0.0, 3.552, 0.315], [1.538, 6.215, 0.315], [-6.152, 3.552, 2.203], [3.076, 3.552, 2.203], [-3.076, 3.552, 2.203], [-1.538, 6.215, 2.203], [-1.538, 0.888, 2.203], [0.0, 3.552, 2.203], [1.538, 6.215, 2.203], [0.0, 1.776, 2.826], [1.538, 4.44, 2.826], [-4.614, 4.44, 2.826], [4.614, 4.44, 2.826], [-3.076, 1.776, 2.826], [-1.538, 4.44, 2.826], [0.0, 7.103, 2.826], [-0.014, 1.78, 4.719], [1.54, 4.429, 4.734], [-4.596, 4.441, 4.72], [4.616, 4.44, 4.729], [-3.074, 1.777, 4.727], [-1.531, 4.435, 4.726], [0.003, 7.092, 4.714], [-6.149, 3.556, 5.29], [3.086, 3.549, 5.378], [-3.066, 3.553, 5.366], [-1.542, 6.213, 5.347], [-1.55, 0.884, 5.366], [0.001, 3.546, 5.367], [1.545, 6.21, 5.351], [-6.148, 3.553, 7.132], [-1.505, 6.196, 7.244], [-3.022, 3.528, 7.279], [-1.541, 0.916, 7.276], [3.098, 3.535, 7.28], [1.507, 6.182, 7.246], [-0.04, 3.569, 7.289], [0.023, 0.012, 7.773], [1.551, 2.644, 7.825], [-4.622, 2.675, 7.78], [-0.001, 5.331, 7.868], [-1.528, 2.641, 7.944], [-3.053, 5.313, 7.917], [3.061, 5.31, 7.922], [1.201, 2.464, 9.629], [-7.425, 2.871, 9.611], [-4.913, 2.691, 9.599], [-2.767, 5.185, 9.802], [3.01, 5.278, 9.808], [-0.045, 5.723, 10.116], [-1.559, 2.501, 10.373], [3.138, 3.165, 11.224], [4.919, 4.805, 11.195], [0.881, 3.856, 11.421], [-3.892, 3.508, 11.4], [1.108, 1.24, 12.331], [2.602, 5.916, 12.454], [-1.886, 4.956, 12.503], [-1.436, 2.273, 13.152], [0.1, 6.672, 13.202], [3.188, 3.164, 13.434], [5.211, 4.938, 14.176], [0.631, 3.995, 14.232], [-4.008, 3.156, 14.257], [-1.937, 4.922, 15.072], [1.117, 1.351, 14.995], [2.665, 5.817, 15.055], [-1.426, 2.251, 15.923], [0.085, 6.696, 15.91], [3.184, 3.149, 16.03], [5.232, 4.93, 16.852], [0.613, 4.045, 16.865], [-4.0, 3.152, 16.872], [-1.924, 4.931, 17.745], [1.112, 1.368, 17.708], [2.659, 5.835, 17.724], [-1.446, 2.266, 18.632], [0.093, 6.71, 18.602], [3.193, 3.163, 18.581], [5.248, 4.957, 19.488], [0.591, 4.032, 19.508], [-3.999, 3.157, 19.503]]}}, {"contact_face": "(111)", "contact_strains_percent": [2.2, 2.2], "area_angstrom2": 73.7, "formula": "C78Ru28Sc32Si81", "electron_barrier_eV": 1.78, "hole_barrier_eV": 1.35, "interface_energy_J_per_m2": 1.34, "rough_electron_barrier_at_the_opposite_face_eV": 1.04, "k_mesh": [4, 4, 1], "largest_force_eV_per_angstrom": 0.187, "relaxation_settled": true, "thickest_mixed_layer_angstrom": 1.5, "contact_atoms": 60, "contact_atoms_over_3.6_angstrom_from_the_semiconductors": 34, "structure_from_the_learned_potential": {"lattice_angstrom": [[9.227, 0.0, 0.0], [4.614, 7.991, 0.0], [-2.503, 0.866, 36.468]], "species": ["Ru", "Ru", "Ru", "Ru", "Sc", "Sc", "Sc", "Sc", "Ru", "Ru", "Ru", "Ru", "Sc", "Sc", "Sc", "Sc", "C", "C", "Si", "C", "C", "C", "C", "Si", "Si", "Si", "Si", "Si", "Si", "C", "C", "Si", "C", "C", "C", "C", "C", "C", "Si", "C", "Si", "Si", "Si", "Si", "Si", "Si", "Si", "Si", "Si", "Si", "C", "C", "C", "C", "C", "C", "C", "C", "C", "Si", "Si", "Si", "Si", "Si", "Si", "Si", "Si", "Si", "C", "C", "C", "C", "C", "C", "C", "C", "C", "Si", "Si", "Si", "Si", "Si", "Si", "Si", "Si", "Si", "C", "C", "C", "C", "C", "C", "C", "C", "C", "Si", "Si", "Si", "Si", "Si", "Si", "Si", "Si", "Si", "C", "C", "C", "C", "C", "C", "C", "C", "C", "Si", "Si", "Si", "Si", "Si", "Si", "Si", "Si", "Si", "C", "C", "C", "C", "C", "C", "C", "C", "C", "Si", "Si", "Si", "Si", "Si", "Si", "Si", "Si", "Si", "C", "C", "C", "C", "C", "C", "C", "C", "C", "Si", "Si", "Si", "Si", "Si", "Si", "Si", "Si", "Si", "C", "C", "C", "C", "C", "C", "C", "C", "C", "Si", "Si", "Si", "Si", "Si", "Si", "Si", "Sc", "Sc", "Ru", "Sc", "Sc", "Si", "Ru", "Ru", "Ru", "Sc", "Sc", "Sc", "Sc", "Ru", "Ru", "Ru", "Ru", "Sc", "Sc", "Sc", "Sc", "Ru", "Ru", "Ru", "Ru", "Sc", "Sc", "Sc", "Sc", "Ru", "Ru", "Ru", "Ru", "Sc", "Sc", "Sc", "Sc", "Ru", "Ru", "Ru", "Ru", "Sc", "Sc", "Sc", "Sc"], "cartesian_positions_angstrom": [[6.342, 0.986, -12.874], [4.0, 4.946, -12.913], [8.678, 4.953, -12.884], [1.744, 0.957, -12.937], [13.35, 7.538, -12.317], [6.314, 3.649, -12.251], [8.592, 7.626, -12.171], [10.929, 3.668, -12.017], [6.336, 6.05, -10.943], [3.888, 2.363, -11.106], [8.72, 2.213, -11.14], [10.94, 6.62, -10.659], [8.51, 4.813, -10.254], [4.039, 4.84, -10.219], [6.259, 1.665, -10.12], [1.739, 0.812, -10.339], [6.199, 3.888, -9.969], [9.594, 7.67, -10.078], [12.812, 8.083, -9.896], [4.959, 6.885, -9.658], [4.187, 0.702, -9.724], [10.13, 3.029, -9.719], [2.336, 3.155, -9.713], [6.164, 3.656, -8.075], [9.364, 3.457, -7.889], [4.656, 6.347, -7.854], [2.966, 3.506, -7.889], [4.49, 0.863, -7.854], [10.805, 6.217, -8.048], [7.753, 4.422, -7.405], [6.104, 1.815, -7.435], [7.699, 0.862, -7.76], [4.575, 4.472, -7.437], [9.212, 1.758, -7.158], [10.767, 4.465, -7.223], [12.295, 7.085, -7.192], [9.253, 7.092, -7.279], [3.049, 1.789, -7.17], [7.685, 6.256, -7.958], [6.201, 7.06, -7.124], [1.515, 0.838, -7.694], [6.136, 1.794, -5.413], [7.712, 4.44, -5.418], [9.238, 7.091, -5.372], [9.222, 1.776, -5.292], [10.765, 4.462, -5.346], [12.29, 7.091, -5.328], [3.069, 1.785, -5.302], [4.599, 4.449, -5.423], [6.172, 7.082, -5.282], [7.664, 0.895, -4.735], [9.228, 3.56, -4.726], [10.76, 6.219, -4.707], [1.537, 0.882, -4.691], [3.081, 3.568, -4.732], [4.61, 6.203, -4.724], [4.621, 0.889, -4.747], [6.15, 3.566, -4.802], [7.714, 6.196, -4.721], [7.69, 0.888, -2.832], [9.227, 3.552, -2.832], [10.765, 6.215, -2.832], [1.538, 0.888, -2.832], [3.076, 3.552, -2.832], [4.614, 6.215, -2.832], [4.614, 0.888, -2.832], [6.152, 3.552, -2.832], [7.69, 6.215, -2.832], [0.0, 0.0, -2.209], [1.538, 2.664, -2.209], [3.076, 5.327, -2.209], [3.076, 0.0, -2.209], [4.614, 2.664, -2.209], [6.152, 5.327, -2.209], [6.152, 0.0, -2.209], [7.69, 2.664, -2.209], [9.227, 5.327, -2.209], [0.0, 0.0, -0.315], [1.538, 2.664, -0.315], [3.076, 5.327, -0.315], [3.076, 0.0, -0.315], [4.614, 2.664, -0.315], [6.152, 5.327, -0.315], [6.152, 0.0, -0.315], [7.69, 2.664, -0.315], [9.227, 5.327, -0.315], [7.69, 0.888, 0.315], [9.227, 3.552, 0.315], [10.765, 6.215, 0.315], [1.538, 0.888, 0.315], [3.076, 3.552, 0.315], [4.614, 6.215, 0.315], [4.614, 0.888, 0.315], [6.152, 3.552, 0.315], [7.69, 6.215, 0.315], [7.69, 0.888, 2.203], [9.227, 3.552, 2.203], [10.765, 6.215, 2.203], [1.538, 0.888, 2.203], [3.076, 3.552, 2.203], [4.614, 6.215, 2.203], [4.614, 0.888, 2.203], [6.152, 3.552, 2.203], [7.69, 6.215, 2.203], [6.152, 1.776, 2.826], [7.69, 4.44, 2.826], [9.227, 7.103, 2.826], [9.227, 1.776, 2.826], [10.765, 4.44, 2.826], [12.303, 7.103, 2.826], [3.076, 1.776, 2.826], [4.614, 4.44, 2.826], [6.152, 7.103, 2.826], [6.152, 1.774, 4.723], [7.69, 4.441, 4.72], [9.232, 7.104, 4.725], [9.226, 1.772, 4.724], [10.765, 4.441, 4.727], [12.298, 7.104, 4.725], [3.077, 1.772, 4.724], [4.613, 4.441, 4.72], [6.151, 7.101, 4.721], [7.685, 0.887, 5.36], [9.223, 3.55, 5.349], [10.765, 6.216, 5.371], [1.538, 0.882, 5.35], [3.079, 3.55, 5.349], [4.608, 6.218, 5.348], [4.618, 0.887, 5.36], [6.151, 3.549, 5.348], [7.695, 6.218, 5.348], [3.08, 3.545, 7.236], [9.222, 3.545, 7.236], [6.151, 3.549, 7.234], [4.6, 6.223, 7.237], [7.701, 6.223, 7.237], [1.537, 0.876, 7.242], [4.622, 0.884, 7.257], [7.68, 0.883, 7.257], [10.764, 6.212, 7.276], [6.151, 5.338, 7.806], [1.537, 2.658, 7.827], [3.086, 0.008, 7.875], [9.216, 0.007, 7.876], [3.08, 5.308, 7.876], [9.222, 5.308, 7.878], [4.618, 2.661, 7.879], [7.684, 2.66, 7.879], [6.151, 0.001, 7.916], [6.151, 5.364, 9.663], [1.538, 2.598, 9.702], [4.631, 2.662, 9.778], [7.672, 2.661, 9.778], [12.289, 5.311, 9.782], [9.242, 5.31, 9.783], [3.068, 0.029, 9.798], [9.235, 0.028, 9.798], [10.766, 7.962, 9.852], [4.609, 6.224, 10.32], [7.694, 6.225, 10.321], [6.152, 3.616, 10.333], [1.538, 0.878, 10.394], [3.055, 3.503, 10.389], [9.246, 3.502, 10.39], [10.765, 6.182, 10.384], [4.635, 0.898, 10.473], [7.668, 0.897, 10.473], [9.511, 2.851, 12.162], [2.794, 2.849, 12.163], [6.156, 4.055, 12.154], [7.379, 6.219, 12.171], [4.926, 6.217, 12.17], [4.458, 1.111, 12.399], [7.85, 1.107, 12.399], [10.773, 5.818, 12.52], [1.537, 0.575, 13.043], [6.16, 2.481, 13.849], [8.245, 4.4, 13.938], [4.069, 4.389, 13.931], [6.151, 0.141, 14.006], [8.572, 7.181, 14.018], [12.959, 7.18, 14.017], [10.767, 3.33, 14.164], [8.489, 1.717, 15.312], [3.825, 1.714, 15.316], [6.156, 6.019, 15.404], [10.772, 5.776, 15.535], [1.543, 0.516, 15.99], [6.158, 0.451, 16.245], [3.827, 4.506, 16.298], [8.489, 4.508, 16.306], [10.774, 3.084, 17.178], [13.083, 7.191, 17.207], [6.161, 3.155, 17.064], [8.462, 7.189, 17.21], [3.869, 1.827, 17.986], [6.164, 5.835, 17.982], [8.449, 1.831, 17.976], [10.769, 5.819, 18.084], [8.46, 4.483, 18.994], [6.153, 0.52, 18.995], [3.864, 4.483, 18.975], [1.55, 0.496, 18.956], [10.773, 3.146, 19.844], [13.087, 7.153, 19.845], [6.161, 3.163, 19.815], [8.459, 7.166, 19.882], [6.184, 5.818, 20.75], [3.836, 1.836, 20.789], [10.756, 5.82, 20.774], [8.474, 1.834, 20.744], [8.457, 4.495, 21.725], [6.163, 0.491, 21.651], [3.851, 4.491, 21.626], [1.541, 0.494, 21.681], [13.124, 7.129, 22.521], [10.738, 3.167, 22.56], [8.435, 7.16, 22.598], [6.165, 3.171, 22.549]]}, "structure_relaxed_in_r2scan": {"lattice_angstrom": [[9.227, 0.0, 0.0], [4.614, 7.991, 0.0], [-2.729, 0.881, 36.425]], "species": ["Ru", "Ru", "Ru", "Ru", "Sc", "Sc", "Sc", "Sc", "Ru", "Ru", "Ru", "Ru", "Sc", "Sc", "Sc", "Sc", "C", "C", "Si", "C", "C", "C", "C", "Si", "Si", "Si", "Si", "Si", "Si", "C", "C", "Si", "C", "C", "C", "C", "C", "C", "Si", "C", "Si", "Si", "Si", "Si", "Si", "Si", "Si", "Si", "Si", "Si", "C", "C", "C", "C", "C", "C", "C", "C", "C", "Si", "Si", "Si", "Si", "Si", "Si", "Si", "Si", "Si", "C", "C", "C", "C", "C", "C", "C", "C", "C", "Si", "Si", "Si", "Si", "Si", "Si", "Si", "Si", "Si", "C", "C", "C", "C", "C", "C", "C", "C", "C", "Si", "Si", "Si", "Si", "Si", "Si", "Si", "Si", "Si", "C", "C", "C", "C", "C", "C", "C", "C", "C", "Si", "Si", "Si", "Si", "Si", "Si", "Si", "Si", "Si", "C", "C", "C", "C", "C", "C", "C", "C", "C", "Si", "Si", "Si", "Si", "Si", "Si", "Si", "Si", "Si", "C", "C", "C", "C", "C", "C", "C", "C", "C", "Si", "Si", "Si", "Si", "Si", "Si", "Si", "Si", "Si", "C", "C", "C", "C", "C", "C", "C", "C", "C", "Si", "Si", "Si", "Si", "Si", "Si", "Si", "Sc", "Sc", "Ru", "Sc", "Sc", "Si", "Ru", "Ru", "Ru", "Sc", "Sc", "Sc", "Sc", "Ru", "Ru", "Ru", "Ru", "Sc", "Sc", "Sc", "Sc", "Ru", "Ru", "Ru", "Ru", "Sc", "Sc", "Sc", "Sc", "Ru", "Ru", "Ru", "Ru", "Sc", "Sc", "Sc", "Sc", "Ru", "Ru", "Ru", "Ru", "Sc", "Sc", "Sc", "Sc"], "cartesian_positions_angstrom": [[6.597, 0.959, -12.905], [4.236, 4.876, -12.933], [8.859, 4.906, -12.898], [1.969, 0.901, -12.956], [13.539, 7.47, -12.09], [6.567, 3.644, -12.233], [8.905, 7.574, -12.175], [11.174, 3.609, -12.089], [6.474, 6.022, -10.919], [4.208, 2.274, -11.227], [9.006, 2.243, -11.181], [11.337, 6.521, -10.417], [8.73, 4.914, -10.276], [4.324, 4.566, -10.2], [6.613, 1.506, -10.239], [2.219, 0.858, -10.384], [6.436, 3.775, -9.953], [9.926, 7.574, -10.076], [13.602, 8.486, -9.618], [4.453, 6.654, -9.777], [4.508, 0.64, -9.79], [10.275, 3.109, -9.788], [2.447, 3.236, -9.733], [6.244, 3.603, -8.078], [9.379, 3.509, -7.844], [4.586, 6.292, -7.915], [3.007, 3.507, -7.881], [4.574, 0.85, -7.899], [10.837, 6.244, -7.968], [7.77, 4.438, -7.358], [6.154, 1.799, -7.382], [7.753, 0.868, -7.691], [4.622, 4.432, -7.442], [9.242, 1.82, -7.093], [10.812, 4.476, -7.206], [12.312, 7.093, -7.142], [9.245, 7.087, -7.285], [3.061, 1.746, -7.255], [7.657, 6.254, -8.001], [6.142, 7.054, -7.201], [1.45, 0.836, -7.772], [6.149, 1.787, -5.394], [7.722, 4.448, -5.401], [9.236, 7.088, -5.384], [9.241, 1.796, -5.262], [10.782, 4.461, -5.335], [12.306, 7.088, -5.301], [3.08, 1.764, -5.347], [4.621, 4.431, -5.422], [6.158, 7.079, -5.334], [7.684, 0.894, -4.715], [9.243, 3.574, -4.702], [10.765, 6.22, -4.7], [1.552, 0.876, -4.702], [3.092, 3.549, -4.742], [4.622, 6.189, -4.721], [4.627, 0.882, -4.748], [6.169, 3.559, -4.783], [7.704, 6.209, -4.73], [7.69, 0.888, -2.832], [9.227, 3.552, -2.832], [10.765, 6.215, -2.832], [1.538, 0.888, -2.832], [3.076, 3.552, -2.832], [4.614, 6.215, -2.832], [4.614, 0.888, -2.832], [6.152, 3.552, -2.832], [7.69, 6.215, -2.832], [0.0, 0.0, -2.209], [1.538, 2.664, -2.209], [3.076, 5.327, -2.209], [3.076, 0.0, -2.209], [4.614, 2.664, -2.209], [6.152, 5.327, -2.209], [6.152, 0.0, -2.209], [7.69, 2.664, -2.209], [9.227, 5.327, -2.209], [0.0, 0.0, -0.315], [1.538, 2.664, -0.315], [3.076, 5.327, -0.315], [3.076, 0.0, -0.315], [4.614, 2.664, -0.315], [6.152, 5.327, -0.315], [6.152, 0.0, -0.315], [7.69, 2.664, -0.315], [9.227, 5.327, -0.315], [7.69, 0.888, 0.315], [9.227, 3.552, 0.315], [10.765, 6.215, 0.315], [1.538, 0.888, 0.315], [3.076, 3.552, 0.315], [4.614, 6.215, 0.315], [4.614, 0.888, 0.315], [6.152, 3.552, 0.315], [7.69, 6.215, 0.315], [7.69, 0.888, 2.203], [9.227, 3.552, 2.203], [10.765, 6.215, 2.203], [1.538, 0.888, 2.203], [3.076, 3.552, 2.203], [4.614, 6.215, 2.203], [4.614, 0.888, 2.203], [6.152, 3.552, 2.203], [7.69, 6.215, 2.203], [6.152, 1.776, 2.826], [7.69, 4.44, 2.826], [9.227, 7.103, 2.826], [9.227, 1.776, 2.826], [10.765, 4.44, 2.826], [12.303, 7.103, 2.826], [3.076, 1.776, 2.826], [4.614, 4.44, 2.826], [6.152, 7.103, 2.826], [6.152, 1.775, 4.723], [7.69, 4.441, 4.722], [9.231, 7.104, 4.725], [9.224, 1.772, 4.724], [10.766, 4.441, 4.727], [12.3, 7.104, 4.725], [3.079, 1.772, 4.725], [4.613, 4.442, 4.722], [6.152, 7.105, 4.722], [7.685, 0.887, 5.358], [9.224, 3.549, 5.347], [10.765, 6.217, 5.364], [1.538, 0.886, 5.349], [3.079, 3.55, 5.347], [4.61, 6.22, 5.347], [4.619, 0.888, 5.358], [6.152, 3.55, 5.346], [7.694, 6.22, 5.347], [3.082, 3.55, 7.235], [9.221, 3.55, 7.234], [6.152, 3.55, 7.233], [4.602, 6.226, 7.238], [7.702, 6.225, 7.237], [1.539, 0.882, 7.239], [4.622, 0.887, 7.256], [7.681, 0.886, 7.256], [10.766, 6.21, 7.269], [6.152, 5.338, 7.801], [1.538, 2.662, 7.826], [3.084, 0.013, 7.876], [9.221, 0.014, 7.876], [3.082, 5.31, 7.872], [9.222, 5.311, 7.872], [4.618, 2.664, 7.875], [7.685, 2.664, 7.873], [6.151, -0.0, 7.9], [6.153, 5.364, 9.655], [1.537, 2.618, 9.694], [4.633, 2.662, 9.777], [7.672, 2.662, 9.774], [12.289, 5.317, 9.78], [9.241, 5.317, 9.78], [3.077, 0.032, 9.796], [9.229, 0.031, 9.796], [10.766, 7.964, 9.835], [4.615, 6.229, 10.314], [7.691, 6.231, 10.314], [6.154, 3.619, 10.341], [1.541, 0.903, 10.41], [3.057, 3.503, 10.394], [9.246, 3.503, 10.394], [10.765, 6.188, 10.365], [4.638, 0.898, 10.467], [7.667, 0.897, 10.464], [9.461, 2.808, 12.156], [2.812, 2.8, 12.147], [6.162, 4.058, 12.17], [7.386, 6.194, 12.165], [4.918, 6.19, 12.164], [4.435, 1.063, 12.391], [7.869, 1.054, 12.386], [10.771, 5.794, 12.502], [1.531, 0.516, 13.126], [6.156, 2.506, 13.922], [8.252, 4.4, 13.942], [4.061, 4.38, 13.928], [6.152, 0.151, 13.98], [8.585, 7.184, 13.998], [12.944, 7.173, 13.997], [10.762, 3.297, 14.064], [8.481, 1.706, 15.343], [3.814, 1.705, 15.345], [6.15, 5.985, 15.438], [10.765, 5.763, 15.491], [1.54, 0.493, 16.049], [6.156, 0.433, 16.229], [3.826, 4.457, 16.305], [8.477, 4.459, 16.323], [10.755, 3.069, 17.139], [13.068, 7.149, 17.195], [6.153, 3.112, 17.072], [8.472, 7.147, 17.199], [3.854, 1.793, 17.977], [6.156, 5.795, 17.99], [8.451, 1.789, 17.98], [10.763, 5.799, 18.046], [8.454, 4.455, 18.98], [6.159, 0.488, 18.992], [3.846, 4.453, 18.956], [1.546, 0.458, 18.939], [10.77, 3.117, 19.806], [13.08, 7.125, 19.84], [6.145, 3.131, 19.804], [8.452, 7.132, 19.859], [6.148, 5.789, 20.746], [3.839, 1.794, 20.749], [10.753, 5.795, 20.744], [8.467, 1.789, 20.724], [8.438, 4.468, 21.675], [6.156, 0.446, 21.679], [3.837, 4.457, 21.593], [1.542, 0.444, 21.658], [13.071, 7.14, 22.544], [10.748, 3.131, 22.488], [8.47, 7.13, 22.536], [6.163, 3.095, 22.498]]}}], "notes_on_the_results": {"notes": ["in 1 of its 3 cells the two crystals have mixed, so the interface isn't abrupt: the barrier there is that of the mixed layer found, and not of the contact's own crystal and face, and the interface energy includes the heat of that reaction, as far as this thin cell and short search let it go", "the search could add or remove atoms at the chemical potentials given, as if from a reservoir, and the interface energy includes what that gained; had the two crystals been their only source, with pure elements left over, the same cells would give 1.55 J/m², or less if those elements reacted in turn"]}, "run_times": ["structure search with the learned potential PET-MAD, 3 runs (164 to 219 atoms): 830 to 1,028 s each on 16 vCPUs (AMD EPYC).", "r²SCAN relaxation in our DFT code, 3 runs (164 to 219 atoms): 211 to 423 s each on 16 vCPUs (AMD EPYC, Intel Xeon).", "r²SCAN single point in our DFT code (181 atoms): 1,200 s on 16 vCPUs (AMD EPYC).", "r²SCAN single point in our DFT code, 2 runs (164 to 219 atoms): 195 to 235 s each on 16 vCPUs (Intel Xeon)."]}